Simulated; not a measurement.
{"material": "amorphous Nb₀.₇Si₀.₃O₂.₃₅ on 4H-SiC", "family": "amorphous insulators on GaN and silicon carbide", "design": {"channel": "4H-SiC", "host": "Nb", "guest": "Si", "share": 0.3, "nitrogen": 0}, "what": "band alignment of amorphous Nb₀.₇Si₀.₃O₂.₃₅ on 4H-SiC(0001)", "method": "The line-up is the mean of 10 stacks in r²SCAN, and the insulator's edges are the median of 6 vibrating cells in dielectric-dependent PBE0. All were quenched with the learned potential PET-MAD. The channel's edges are HSE06's, with spin–orbit coupling. The code is our DFT code, but for the channel's lattice and spin–orbit shift and the permittivity, which are VASP's. The interfaces are abrupt, with no interlayer. A stack has a gap if r²SCAN gives it over 0.3 eV at its one k-point. The others are averaged in, and the barriers are unsound if they are the majority. The optical permittivity is from r²SCAN in VASP.", "check_against_measurements": {"summary": "Barriers for holes were compared with 18 photoemission values from three groups, mostly of simple oxides on GaN. A change of insulator within one group's values was 0.63 eV off, against 1.03 eV for predicting no change, but among the metal oxides alone it was hardly better than predicting no change. Barriers for electrons failed the same check (1.6 eV off, no better than no change), and oxynitrides, the interface's own dipole and the other properties are unchecked.", "properties": {"barrier for holes": {"bar": "missed, with an error in a change of 0.63 eV, where 0.5 was allowed and predicting no change gives 1.03", "least_change_taken_as_resolved": "0.65 eV"}}, "failed": {"barrier for electrons": "an error in a change of 1.63 eV, against a bar of 0.50 and 1.60 for predicting no change"}}, "known_limit": "Against 12 measured cases on GaN and SiC, ten of this method's conduction edges were within about 0.8 eV, as often high as low. MgO's was about 3 eV too low, and that of an oxide of Al and Ti 1.5 eV too high. So a change in the barrier for electrons between insulators was no better than predicting none.", "caveats": ["By our own rule, a cell is partly crystallised if its cations' strongest Bragg peak is over half a perfect crystal's. Glassy ones have 0.15 to 0.4 of it, and some lie between.", "The hybrid's gaps of these glasses can miss those of real films by about 2 eV either way. Silica's is 9.9 eV against a measured 8.9 (Afanas'ev and Stesmans, 2000), and MgO's barriers on GaN are 2.3 eV for holes and 0.1 for electrons, against a measured 1.2 and 2.8 (Supardan and colleagues, 2019)."], "percent_of_stacks_with_a_gap": 100.0, "channel_gap_ev": 3.137, "values": {"electron_barrier_ev": -0.008, "hole_barrier_ev": 2.584, "insulator_gap_ev": 5.714}, "standard_errors_of_sampling": {"electron_barrier_ev": 0.103, "hole_barrier_ev": 0.099, "insulator_gap_ev": 0.088}, "partly_crystallised_but_counted_with_the_rest": {"stacks": "0 of 10", "cells_of_the_glass": "0 of 6"}, "definitions": "The barrier for holes is the channel's valence edge less the insulator's, and that for electrons is the insulator's conduction edge less the channel's. By our own rule, the glass's valence edge passes over one filled level for every 20 anions, which in oxides usually puts it 0.2 to 0.7 eV under the highest, and with nitrogen can put it further. Its conduction edge passes over up to as many empty levels that are spread over fewer than ten atoms.", "run_times": ["r²SCAN and HSE06 on the channel's crystal in our DFT code (8 atoms): 8 s on 16 vCPUs (Intel Xeon).", "melt, quench and vibrations of the glass with PET-MAD, 6 runs (104 atoms): 1,826 to 2,383 s each on 4 vCPUs (AMD EPYC, Intel Xeon).", "r²SCAN relaxation of the glass in our DFT code, 6 runs (104 atoms): 190 to 416 s each on 16 vCPUs (AMD EPYC).", "levels of the glass in our DFT code, once with HSE06 and twice with dielectric-dependent PBE0, 6 runs (104 atoms): 345 to 528 s each on 16 vCPUs (AMD EPYC).", "melt and quench of the insulator on the channel with PET-MAD, 10 runs (277 atoms): 745 to 1,932 s each on 16 vCPUs (AMD EPYC, Intel Xeon).", "r²SCAN relaxation of the stack in our DFT code, 10 runs (373 atoms): 228 to 494 s each on 16 vCPUs (AMD EPYC, Intel Xeon)."]}